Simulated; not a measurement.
{"formula": "TiSnSe4", "space_group": "P2/m", "property": "Mössbauer parameters", "of": {"nucleus": "119Sn"}, "method": {"name": "r²SCAN+rVV10", "program": "our DFT code", "known_error": "In our tests its isomer shifts missed 27 measured ones by 0.12 mm/s on average, and its splittings were typically a quarter off, and too large for tin(II)."}, "notes": ["The parameters are for atoms at rest. Velocities are for the γ ray of 23.87 keV. The splitting has the sign of eQVzz, for the excited level's tabulated quadrupole moment Q of −132 mb (Stone, IAEA, INDC(NDS)-0833, 2021).", "The isomer shift is against CaSnO₃ or SnO₂, from the density at the nucleus by a straight line that is fitted to the measured shifts of 27 sites. How well it ranks similar crystals hasn't been tested.", "Spin–orbit coupling is left out, which can move the gradients at and beside Sn. In our tests it moved some heavy elements' by next to nothing, and Bi's in Bi₂Se₃ by over half."], "structure": {"cell": {"a": 6.558, "b": 3.678, "c": 6.522, "beta": 109.86}, "sites": [["Ti", "1a", 0, 0, 0], ["Sn", "1e", 0.5, 0.5, 0], ["Se", "2m", 0.2338, 0, 0.7486], ["Se", "2n", 0.2348, 0.5, 0.2457]], "relaxed_in": "r²SCAN+rVV10", "starting_structure": "a calculated one from the Alexandria database"}, "values": {"sites": {"Sn": {"isomer_shift_mm_per_s": 1.55, "quadrupole_splitting_mm_per_s": -0.44, "Vzz_1e21_V_per_m2": 5.17, "asymmetry": 0.34, "Vzz_axis": "at 77° to its shortest bond (to Se)"}}}, "ground_state": {"method": "r²SCAN+rVV10", "program": "our DFT code", "energy_above_hull_meV_per_atom": 69, "magnetic_order": "none"}, "repeats": [{"of": "a Mössbauer calculation", "report": ["Mössbauer parameters of ¹¹⁹Sn, by VASP in r²SCAN+rVV10, for the crystal at rest and without moments. Every atom is held where it was in our DFT code's calculation of the quadrupole splitting.", "Sn: quadrupole splitting −0.44 mm/s, from Vzz = +5.21 at 77° to its shortest bond (to Se) and η = 0.23.", "Vzz is in 10²¹ V/m², and the splitting is for Q = −132 mb.", "Spin–orbit coupling is left out, which can move the gradients at and beside Sn.", "By ABINIT in r²SCAN, with every atom held where it was in our DFT code's calculation, the isomer shift of ¹¹⁹Sn is +1.54 mm/s at Sn. ABINIT freezes the core electrons, so it has a straight-line calibration of its own, which misses 27 measured sites by 0.12 mm/s on average.", "ABINIT's shift is for our DFT code's structure, and comes from a line of its own, fitted to nearly the same measured crystals. It leaves out the dispersion correction. The number of sites follows from the structure, which the repeat holds, so it isn't checked."]}], "notes_on_the_results": {"notes": ["By Löwdin's projections, Sn's valence shell holds 1.29 s and 2.06 p electrons, of which the p orbital along the axis of Vzz holds 0.68 electrons, and the two across it 0.69 each on average. These counts move charge from anions to cations, so they compare only between sites with like neighbours, and to about 0.03 electron. In our tests an imbalance of under 0.2 electron followed the gradient poorly. In a few test crystals an s electron was worth about +3.6 mm/s of shift, and a p electron −0.4."]}, "run_times": {"this_property": ["Our DFT code, r²SCAN+rVV10 single point with electric field gradients, 2 runs (6 atoms): 19 s (1,248 k-points) and 33 s (2,662 k-points) on 16 vCPUs (AMD EPYC).", "Our DFT code, r²SCAN+rVV10 single point (6 atoms, 616 k-points): 18 s on 16 vCPUs (AMD EPYC).", "Together these used 19 vCPU-minutes."]}}